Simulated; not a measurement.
{"formula": "Cu2GeTe3", "space_group": "Fdd2", "property": "electric field gradients and quadrupole couplings", "method": {"name": "r²SCAN+rVV10", "program": "dft", "known_error": "In our tests on 74 crystals, 83 quadrupole couplings of various elements lay typically 10% from the measured ones, and within 25% four times in five, though small ones can be far off."}, "notes": ["The gradients are for atoms at rest. Vzz is the tensor's principal value of largest size. A coupling is the size of eQVzz/h, for the isotope's tabulated quadrupole moment Q (Stone, IAEA, INDC(NDS)-0833, 2021). A site's number counts its element's sites in the structure's order.", "Spin–orbit coupling is left out, which can move the gradients at and beside Te. In our tests it moved some heavy elements' by next to nothing, and Bi's in Bi₂Se₃ by over half.", "The remaining notes are on the crystal's structure and ground state.", "r²SCAN+rVV10 puts Cu's and Ag's filled d levels too high, so such a compound's gap is typically 0.6 to 1.1 eV too narrow, and can close."], "caution": "Some of these results are doubtful; see the notes after them.", "structure": {"cell": {"a": 8.427, "b": 25.269, "c": 11.893}, "sites": [["Cu", "8a", 0, 0, 0], ["Cu", "8a", 0, 0, 0.4954], ["Cu", "16b", 0.0085, 0.168, 0.4931], ["Ge", "16b", 0.0129, 0.3326, 0.4944], ["Te", "16b", 0.0025, 0.2511, 0.8662], ["Te", "16b", 0.0077, 0.4164, 0.8781], ["Te", "16b", 0.0079, 0.0799, 0.8668]], "relaxed_in": "r²SCAN+rVV10", "starting_structure": "a calculated one from the Materials Project"}, "values": {"sites": {"Cu1": {"Vzz_1e21_V_per_m2": 2.68, "asymmetry": 0.73, "Vzz_axis": "along b", "isotope": "63Cu", "quadrupole_coupling_size_MHz": 14.2, "highest_NQR_line_MHz": 7.73}, "Cu2": {"Vzz_1e21_V_per_m2": -0.86, "asymmetry": 0.47, "Vzz_axis": "along c", "isotope": "63Cu", "quadrupole_coupling_size_MHz": 4.58, "highest_NQR_line_MHz": 2.38}, "Cu3": {"Vzz_1e21_V_per_m2": 3.11, "asymmetry": 0.17, "Vzz_axis": "towards a neighbouring Te", "isotope": "63Cu", "quadrupole_coupling_size_MHz": 16.6, "highest_NQR_line_MHz": 8.33}, "Ge": {"Vzz_1e21_V_per_m2": -5.28, "asymmetry": 0.8, "isotope": "73Ge", "quadrupole_coupling_size_MHz": 25.0, "highest_NQR_line_MHz": 3.95}, "Te1": {"Vzz_1e21_V_per_m2": 49.4, "asymmetry": 0.12}, "Te2": {"Vzz_1e21_V_per_m2": 49.8, "asymmetry": 0.02}, "Te3": {"Vzz_1e21_V_per_m2": -39.6, "asymmetry": 0.53}}}, "ground_state": {"method": "r²SCAN+rVV10", "program": "dft", "energy_above_hull_meV_per_atom": 19, "magnetic_order": "none"}, "notes_on_the_results": {"notes": ["By Löwdin's projections, Cu1's d orbitals hold 9.81 electrons, and dxy + dx²−y² − (dxz + dyz)/2 − dz² is +0.01, with z along the axis of Vzz; Cu2's d orbitals hold 9.81 electrons, and dxy + dx²−y² − (dxz + dyz)/2 − dz² is −0.02, with z along the axis of Vzz; Cu3's d orbitals hold 9.81 electrons, and dxy + dx²−y² − (dxz + dyz)/2 − dz² is +0.02, with z along the axis of Vzz. These counts move charge from anions to cations, so they compare only between sites with like neighbours, and to about 0.03 electron. A positive imbalance makes Vzz more positive, but uneven p orbitals, which aren't counted, often outweigh it.", "At Ge, Te1, Te2 and Te3, a coarser mesh of k-points may change the gradient by up to a quarter, or by 0.04 × 10²¹ V/m² where it is small.", "The remaining notes are on the crystal's structure and ground state.", "Spin–orbit coupling takes the ground state's density of states at the Fermi level from 0.07 to 0.10 per eV per atom."]}, "run_times": {"this_property": ["r²SCAN+rVV10 single point with electric field gradients, 2 runs (24 atoms): 53 s (135 k-points) and 3.6 min (320 k-points) on 16 vCPUs (Intel Xeon).", "r²SCAN+rVV10 single point (24 atoms, 135 k-points): 1.8 min on 16 vCPUs (Intel Xeon).", "Together these used 99 vCPU-minutes."]}}